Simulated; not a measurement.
{"formula": "BaTb2Te4", "space_group": "Pnma", "property": "refractive index and optical absorption", "method": {"name": "r²SCAN+rVV10 by independent particles, moved to HSE06's gap, without excitons, local fields, phonons or spin–orbit coupling", "program": "our DFT code", "known_error": "We have no test with 4f electrons held in the core, and in our tests on 54 other crystals with direct gaps over 1.2 eV, it missed the refractive index measured below the gap by 3% on average."}, "notes": ["If p, d or f levels of Te form a band edge, spin–orbit coupling mixes them, which can brighten a weak or forbidden transition, though not one that parity forbids, and can shrink the spread between polarisations. The 4f electrons of Tb are held in the core, so every transition from or to them is missing, and the real crystal can absorb light below these onsets.", "The onsets share the error of HSE06's gap. In our tests on six semiconductors with 4f electrons in the core, HSE06's gap was narrower than the measured one, mostly an edge of absorption, by 0.35 eV on average and by up to 0.6.", "The remaining notes are on the crystal's structure and ground state.", "Tb is calculated as trivalent, with its 4f electrons held in the core, so their moment and levels are left out. Its PAW file is pslibrary's, regenerated with an added f projector that was set by agreement with VASP.", "Without spin–orbit coupling, a narrow gap in r²SCAN+rVV10 of a compound of Sb, Te, Hg or Tl can be too wide as well as too narrow.", "With spin–orbit coupling a gap in r²SCAN+rVV10 is usually too narrow, so it needn't be nearer the real one than the gap without.", "The ground state's values with spin–orbit coupling are our DFT code's without it, plus the changes that VASP finds in r²SCAN, since our DFT code can't add it with our PAW files that hold 4f electrons in the core."], "caution": "Some of these results are doubtful; see the notes after them.", "structure": {"cell": {"a": 13.714, "b": 4.462, "c": 16.214}, "sites": [["Ba", "4c", 0.2387, 0.25, 0.1694], ["Tb", "4c", 0.0598, 0.25, 0.3909], ["Tb", "4c", 0.0812, 0.25, 0.9035], ["Te", "4c", 0.0911, 0.25, 0.5769], ["Te", "4c", 0.2952, 0.25, 0.8382], ["Te", "4c", 0.3718, 0.25, 0.5291], ["Te", "4c", 0.4731, 0.25, 0.2839]], "relaxed_in": "r²SCAN+rVV10", "starting_structure": "a measured one from the Crystallography Open Database"}, "values": {"refractive_index_at_long_wavelengths": 2.77, "electronic_permittivity": 7.66, "refractive_index_at_589_nm": 3.22, "refractive_index_at_589_nm_by_polarisation": {"along a": 3.12, "along b": 3.31, "along c": 3.22}, "birefringence_at_long_wavelengths": 0.068, "birefringence_at_589_nm": 0.189, "abbe_number": null, "onset_of_direct_absorption_at_1_per_μm_eV": 2.08, "onset_above_band_gap_eV": 0.74, "onset_of_direct_absorption_at_10_per_μm_eV": 2.66, "direct_absorption_at_589_nm_per_μm": 1.1, "efficiency_of_an_ideal_solar_cell_0.5_μm_thick_by_direct_absorption_percent": 14.7}, "ground_state": {"method": "r²SCAN+rVV10", "program": "our DFT code", "energy_above_hull_meV_per_atom": 0, "magnetic_order_without_4f_moments": "none"}, "notes_on_the_results": {"notes": ["Every transition is moved up by 0.31 eV, which makes the least direct gap 1.34 eV, as in HSE06. That is also its band gap.", "The transition across r²SCAN+rVV10's least direct gap, at Γ, is forbidden or nearly so: its Kane energy 2|p|²/m is under 0.01 eV. The first transition at that point whose mean Kane energy is 1 eV or more lies 0.85 eV higher.", "Direct absorption that is under 1 per μm, but can still matter in a thick piece, begins at the least direct gap of 1.34 eV.", "Some polarisation reaches 1 per μm at 1.88 eV, and at 2.14 eV all of them do, a spread of 0.27 eV. By axis, it is first reached at 2.05 eV along a, 2.14 eV along b and 1.88 eV along c.", "Up to 8 eV, the mean ε₂, smoothed by 0.1 eV, has peaks of 12 at 3.3 eV and 9.2 at 5.2 eV.", "Light of 589 nm lies above the direct gap, so the index there is the real part of a complex one, which we haven't tested and which can change fast with the wavelength. The mean index rises by 0.4564 from 656 to 486 nm, for an Abbe number of 4.9, which doesn't count, since the crystal absorbs at or near those wavelengths.", "Sunlight (AM1.5G) offers 35.1 mA/cm² above the band gap of 1.34 eV, of which a film 500 nm thick on a mirror, with no reflection at its front, absorbs 15.7. With only the radiative loss of a perfect absorber with that gap, a film's efficiency would be 14.7%.", "Spin–orbit coupling, which is left out, narrows the least direct gap by an estimated 0.22 eV, and may move the onsets by as much. The absorption at 589 nm could then be much stronger.", "The remaining notes are on the crystal's structure and ground state.", "The ground state's band edges weren't searched for again with spin–orbit coupling, so its gap with that may be too wide."]}, "run_times": {"this_property": ["Our DFT code, HSE06 single point with band energies (28 atoms, 6 k-points, bands at 5 k-points): 6.5 min on 32 vCPUs (AMD EPYC).", "Our DFT code, r²SCAN+rVV10 single point with independent-particle optics (28 atoms, 20 k-points, 10-point k-mesh for the optics, 420 bands, k·p interpolation between the k-points): 2.1 min on 16 vCPUs (AMD EPYC).", "Our DFT code, r²SCAN+rVV10 single point with independent-particle optics (28 atoms, 20 k-points, 1 k-point for the optics, 107 empty bands): 46 s on 16 vCPUs (AMD EPYC).", "Together these used 4.2 vCPU-hours."]}}